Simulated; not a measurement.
{"formula": "Rb3TaH8", "space_group": "C2/c", "property": "electric field gradients and quadrupole couplings", "method": {"name": "r²SCAN", "program": "dft", "known_error": "In our tests on 74 crystals, 83 quadrupole couplings of various elements lay typically 10% from the measured ones, and within 25% four times in five, though small ones can be far off."}, "notes": ["The gradients are for atoms at rest. Vzz is the tensor's principal value of largest size. A coupling is the size of eQVzz/h, for the isotope's tabulated quadrupole moment Q (Stone, IAEA, INDC(NDS)-0833, 2021). A site's number counts its element's sites in the structure's order.", "Spin–orbit coupling is left out, which can move the gradients at and beside Ta. In our tests it moved some heavy elements' by next to nothing, and Bi's in Bi₂Se₃ by over half.", "Our tests had no ²H.", "The remaining notes are on the crystal's structure and ground state.", "The gap in r²SCAN is typically 20 to 30% too narrow, by our tests."], "structure": {"cell": {"a": 11.027, "b": 6.656, "c": 10.811, "beta": 104.99}, "sites": [["Rb", "4c", 0.25, 0.25, 0], ["Rb", "8f", 0.1243, 0.2438, 0.6233], ["Ta", "4e", 0, 0.2599, 0.25], ["H", "8f", 0.0605, 0.4539, 0.3777], ["H", "8f", 0.0429, 0.1526, 0.1114], ["H", "8f", 0.1238, 0.0691, 0.3273], ["H", "8f", 0.1435, 0.3691, 0.2245]], "relaxed_in": "r²SCAN", "starting_structure": "a guess, made by putting other elements into another crystal's structure, and relaxing or resizing it with learned potentials"}, "values": {"sites": {"Rb1": {"Vzz_1e21_V_per_m2": -3.93, "asymmetry": 0.26, "Vzz_axis": "at 26° to the line to its nearest atom, an H", "isotope": "87Rb", "quadrupole_coupling_size_MHz": 12.7, "highest_NQR_line_MHz": 6.41}, "Rb2": {"Vzz_1e21_V_per_m2": 6.1, "asymmetry": 0.05, "Vzz_axis": "at 77° to the line to its nearest atom, an H", "isotope": "87Rb", "quadrupole_coupling_size_MHz": 19.7, "highest_NQR_line_MHz": 9.86}, "Ta": {"Vzz_1e21_V_per_m2": -38.4, "asymmetry": 0.04, "isotope": "181Ta", "quadrupole_coupling_size_MHz": 2943, "highest_NQR_line_MHz": 631}, "H1": {"Vzz_1e21_V_per_m2": 0.74, "asymmetry": 0.3, "isotope": "2H", "quadrupole_coupling_size_MHz": 0.051, "highest_NQR_line_MHz": 0.042}, "H2": {"Vzz_1e21_V_per_m2": 0.85, "asymmetry": 0.21, "isotope": "2H", "quadrupole_coupling_size_MHz": 0.059, "highest_NQR_line_MHz": 0.047}, "H3": {"Vzz_1e21_V_per_m2": 0.73, "asymmetry": 0.28, "isotope": "2H", "quadrupole_coupling_size_MHz": 0.05, "highest_NQR_line_MHz": 0.041}, "H4": {"Vzz_1e21_V_per_m2": 0.84, "asymmetry": 0.23, "isotope": "2H", "quadrupole_coupling_size_MHz": 0.058, "highest_NQR_line_MHz": 0.047}}}, "ground_state": {"method": "r²SCAN", "program": "dft", "energy_above_hull_meV_per_atom": 0, "magnetic_order": "none"}, "run_times": {"this_property": ["r²SCAN single point with electric field gradients (24 atoms, 108 k-points): 4 s on 16 vCPUs (AMD EPYC)."]}}